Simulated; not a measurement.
{"material": "amorphous Ge₃₆Se₃₂Te₃₂", "nominal_atomic_percent": {"Ge": 36.0, "Se": 32.0, "Te": 32.0}, "how_its_cells_were_made": "A learned potential (a NEP) cooled 6 melts of about 100 atoms (starting temperature 1200 K) at 0.7 K/ps, under 0.3 GPa, and another, PET-MAD, annealed them. VASP, in r²SCAN+rVV10 without spin, then relaxed each glass's atoms and volume at 0 K. The melts were cooled under a load, which was chosen to bring six trial glasses near their measured densities. So fast a quench leaves more disorder than a real glass has, and the composition may really crystallise or unmix.", "cell": "Number 3 of 6. One cell's values scatter about the glass's.", "atoms_in_the_cell": {"Ge": 36, "Se": 32, "Te": 32}, "structure": {"method": "A learned potential's quench, last relaxed in r²SCAN+rVV10 by our DFT code.", "cubic_cell_side_angstrom": 14.607, "positions_angstrom": {"Ge": [[3.93, 7.95, 2.59], [9.97, 0.63, 2.31], [8.23, 3.97, 11.16], [8.15, 7.31, 13.04], [7.51, 1.39, 7.19], [8.46, 12.01, 1.86], [10.54, 9.22, 14.57], [3.35, 10.42, 5.16], [5.06, 7.28, 5.81], [1.99, 10.22, 0.51], [4.18, 0.97, 8.16], [0.36, 2.72, 2.37], [8.03, 6.24, 0.75], [9.21, 0.39, 10.1], [11.17, 7.46, 6.07], [1.3, 6.13, 10.56], [4.22, 2.8, 1.44], [11.89, 13.88, 11.78], [14.11, 7.76, 12.97], [13.61, 10.76, 8.36], [2.88, 8.79, 11.7], [14.27, 2.08, 13.31], [11.33, 12.34, 9.89], [3.67, 4.89, 8.22], [11.1, 7.95, 2.87], [4.93, 8.83, 13.37], [9.67, 13.19, 5.26], [1.04, 10.61, 4.27], [11.03, 5.41, 1.74], [2.84, 0.34, 13.96], [3.77, 12.3, 12.58], [11.75, 3.63, 4.85], [8.27, 9.72, 5.67], [6.47, 0.6, 3.46], [1.65, 12.75, 7.04], [10.37, 3.37, 8.31]], "Se": [[12.17, 4.42, 7.09], [1.57, 13.07, 13.26], [12.51, 12.78, 7.83], [14.51, 12.34, 5.45], [3.42, 6.75, 9.7], [12.49, 9.3, 1.28], [8.94, 8.63, 1.63], [10.81, 1.03, 8.4], [1.99, 2.35, 13.01], [9.71, 7.21, 8.02], [8.77, 0.9, 4.64], [0.94, 9.92, 13.0], [2.2, 4.15, 1.77], [4.02, 10.81, 10.8], [12.29, 10.21, 10.3], [4.8, 10.06, 3.3], [1.34, 11.1, 8.76], [7.16, 9.53, 12.8], [14.4, 7.95, 10.49], [3.61, 6.26, 4.2], [1.77, 8.1, 1.58], [5.21, 1.91, 6.26], [9.96, 0.52, 12.36], [10.62, 12.81, 2.87], [8.4, 3.75, 7.12], [10.55, 4.25, 10.52], [3.75, 12.62, 5.94], [10.53, 7.72, 12.74], [4.32, 10.9, 0.06], [10.57, 9.74, 5.11], [3.85, 8.97, 6.97], [5.71, 5.52, 7.21]], "Te": [[13.44, 4.82, 3.16], [12.46, 12.49, 13.91], [5.52, 13.65, 9.15], [4.99, 0.02, 12.54], [1.42, 4.78, 6.92], [7.23, 11.98, 4.91], [9.57, 4.46, 3.76], [7.0, 1.76, 10.11], [13.78, 0.86, 11.09], [8.26, 9.28, 8.23], [6.2, 3.31, 2.99], [13.73, 0.86, 0.91], [1.6, 0.51, 8.05], [5.06, 3.3, 13.56], [3.33, 0.4, 1.92], [3.92, 2.96, 9.91], [14.33, 8.39, 4.41], [5.28, 6.81, 0.63], [7.99, 3.52, 13.84], [12.46, 1.08, 4.77], [7.33, 7.53, 4.6], [13.66, 8.37, 7.13], [0.52, 1.62, 4.73], [1.6, 5.94, 13.1], [7.62, 14.5, 1.03], [10.97, 3.36, 0.02], [13.34, 4.54, 13.56], [0.24, 4.11, 9.32], [0.95, 11.98, 2.06], [9.81, 11.63, 13.8], [8.79, 12.52, 9.42], [7.1, 6.31, 10.9]]}}, "density": {"method": "The volume that VASP's r²SCAN+rVV10 gave after the learned potential's quench.", "known_error": "It was about 4% under the measured density in 32 chalcogenide glasses and films.", "g_per_cm3": 4.91}, "thermal_conductivity": {"method": "Calculated by the harmonic theory of Allen and Feldman, in r²SCAN+rVV10 without spin, by our plane-wave PAW DFT code. That relaxed the cell's atoms again at its volume, to 0.003 eV/Å, and found its force constants by perturbation theory, at 300 eV and Γ. They were interpolated to 4×4×4 wavevectors, with the long-ranged forces of the Born charges. A mode's diffusivity sums its couplings to the others by the heat flux, and we gave that sum's delta function a Gaussian's standard deviation of 0.34 meV, which is four spacings of the lower half of the modes. The modes have Bose–Einstein statistics, and the structure is frozen at every temperature. Anharmonicity, the long free paths of sound waves, any electrons' heat and a film's interfaces are left out.", "known_error": "It usually reads low, and it failed its check on changes. For about 35 chalcogenide glasses and films at room temperature, it gave a median of about 0.75 of the measured value, and 0.6 to 1.15 for eight in ten. Most bulk selenides read about 0.7, as did Ge₂Sb₂Te₅, the best-measured film, while one laboratory's films and two Te-rich glasses mostly read high. It followed the changes among bulk Ge–Ga–Se glasses, but among like tellurides it did worse than assuming none. Other temperatures are unchecked, and many such glasses soften or crystallise below 600 K.", "cautions": ["Some of these results are doubtful; see the notes after them."], "at_300_k_w_per_m_k": 0.146, "along_x_y_and_z_at_300_k_w_per_m_k": [0.144, 0.148, 0.146], "by_temperature_w_per_m_k": {"100 K": 0.135, "150 K": 0.141, "200 K": 0.144, "250 K": 0.145, "300 K": 0.146, "400 K": 0.147, "500 K": 0.147, "600 K": 0.147}, "notes_on_the_results": {"cautions": ["In this cell, some interpolated modes away from Γ are imaginary, and are left out."]}}, "dielectric_response": {"method": "Perturbation theory in r²SCAN+rVV10 by our DFT code, on one shifted k-point, with the ions' part from the harmonic modes at Γ. One soft mode can dominate that part in a cell.", "known_error": "These weren't checked against measurements, and defect levels in a quenched cell's gap can inflate them. In 99 chalcogenide cells the electronic constant was a median 6% above that of a method in VASP, and the static one 9%. In this cell, the program warned that the k-points may be too few for this response.", "electronic_dielectric_constant": 10.6, "static_dielectric_constant": 20.4, "mean_born_charges_e": {"Ge": 2.19, "Se": -1.69, "Te": -0.77}}, "run_times": ["r²SCAN+rVV10 relaxation, perturbation theory with a field and Allen–Feldman sums in our DFT code (100 atoms): 1,330 s on 16 vCPUs (AMD EPYC)."]}